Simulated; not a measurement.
{"formula": "ZrNi2Ge2", "space_group": "I4/mmm", "property": "relaxed structure and formation energy", "method": {"name": "r²SCAN", "program": "dft", "known_error": "On alloys and other crystals with few anions or none in our tests, it missed measured formation enthalpies by 0.05 eV per atom and volumes by 1.5% on average. Its competing phases and elements may have used any of our builds. Put on one zero, their energies agreed within 0.13 meV per atom in nine of ten, but about one magnetic run in fifty ended in another state."}, "notes": ["A learned potential took the relaxation's first steps, and DFT finished it. No distortion of lower symmetry was looked for, except any that an order of spins or orbitals brings, so the crystal may be unstable against one.", "The hull is built from a list of measured and predicted phases of these elements, in the same method. Most of those were relaxed by a learned potential and then loosely by DFT, which in a few left the potential's cell as it was.", "In our tests the cohesive energies of 22 transition metals missed by 0.4 eV per atom on average, and a compound carries its elements' errors in proportion.", "The states at the Fermi level are averaged over about 0.1 eV.", "The formation energy is relative to ω-Zr (lower in r²SCAN than its usual form), ferromagnetic fcc Ni and diamond Ge.", "Our list of phases has no other structure of this formula, so none was compared."], "structure": {"cell": {"a": 3.835, "c": 9.96}, "sites": [["Zr", "2a", 0, 0, 0], ["Ni", "4d", 0, 0.5, 0.25], ["Ge", "4e", 0, 0, 0.3786]], "relaxed_in": "r²SCAN", "before_relaxation": {"source": "a calculated one from the Open Quantum Materials Database", "space_group": "I4/mmm", "cell": {"a": 3.872, "c": 10.052}, "sites": [["Zr", "2a", 0, 0, 0], ["Ni", "4d", 0, 0.5, 0.25], ["Ge", "4e", 0, 0, 0.3788]]}}, "values": {"formation_energy_eV_per_atom": -0.578, "energy_above_hull_meV_per_atom": 49, "cohesive_energy_eV_per_atom": 5.13, "band_gap_eV": 0.0, "states_at_fermi_level_per_eV_per_atom": 0.53, "unenhanced_sommerfeld_coefficient_mJ_per_K2_per_mol_of_atoms": 1.25, "density_g_per_cm3": 8.02, "volume_Å3_per_atom": 14.65, "magnetic_order": "none", "dimensions_of_bonding": 3, "is_polar": false, "nearest_neighbours_Å": {"Ni–Ge": 2.31, "Zr–Ge": 2.97}, "neighbours": {"Zr": "8 Ge at 2.97 Å and 8 Ni at 3.14 Å", "Ni": "4 Ge at 2.31 Å, 4 Ni at 2.71 Å and 4 Zr at 3.14 Å [distorted cuboctahedron]", "Ge": "4 Ni at 2.31 Å, 1 Ge at 2.42 Å and 4 Zr at 2.97 Å"}, "shortest_distances_of_other_pairs_Å": {"Zr–Zr": 3.83}, "lowest_mixture_of_other_formulas": [{"formula": "Zr3Ni4Ge4", "space_group": "Immm", "share_of_atoms": 0.733, "formation_energy_eV_per_atom": -0.759, "structure_is_by_analogy": true}, {"formula": "NiGe", "space_group": "Pnma", "share_of_atoms": 0.267, "formation_energy_eV_per_atom": -0.263, "structure_is_from": "the Materials Project"}], "energy_above_that_mixture_meV_per_atom": 49}, "notes_on_the_results": {"notes": ["The relaxed crystal is itself among the listed phases, one built by analogy with a form of ZrNi₂Si₂.", "No lower state came from starting with parallel or opposed spins."]}, "run_times": {"relaxation_and_ground_state": ["The learned potential PET-OMat, first guess at the structure, which DFT may not use (5 atoms): 11 s on 4 vCPUs (AMD EPYC).", "r²SCAN single point, 11 runs: from 7 s (5 atoms, 512 k-points, light settings) to 18 s (10 atoms, 256 k-points, spin-polarised, light settings) on 4 vCPUs (AMD EPYC), summing to 2.0 min.", "r²SCAN relaxation, 2 runs (5 atoms, 5 steps): 13 s (512 k-points) and 20 s (1,200 k-points) on 4 vCPUs (AMD EPYC).", "r²SCAN single point with band energies (5 atoms, 576 k-points, bands at 284 k-points): 13 s on 4 vCPUs (AMD EPYC).", "Together these used 12 vCPU-minutes."]}}